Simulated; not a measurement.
{"formula": "C32H30Cl2N6Pd", "space_group": "C2", "property": "band gap", "method": {"name": "HSE06, without phonons or spin–orbit coupling, but for the values that name the coupling", "program": "dft", "known_error": "In our tests on crystals of molecules or rare-gas atoms, HSE06's gap was 2 to 4.6 eV narrower than our G₀W₀'s and 3.8 narrower than one measured band gap, though 0.3 above one edge of absorption."}, "notes": ["If this gap lies between the filled and the empty d levels of Pd, excitations within that shell can absorb light far below it.", "Coordinates of k are in the reciprocal axes of the conventional cell."], "structure": {"cell": {"a": 16.347, "b": 8.274, "c": 11.9, "beta": 116.8}, "sites": [["N", "4c", 0.1691, 0, 0.0588], ["N", "4c", 0.1759, 0.1821, 0.1831], ["N", "4c", 0.2207, 0.1226, 0.1245], ["H", "4c", -0.0015, 0.3772, 0.8938], ["H", "4c", 0.0246, 0.54, 0.4294], ["H", "4c", 0.0466, 0.9307, 0.3103], ["H", "4c", 0.0653, 0.015, 0.6139], ["H", "4c", 0.0651, 0.6016, 0.2567], ["H", "4c", 0.1093, 0.4604, 0.8193], ["H", "4c", 0.1237, 0.6406, 0.6461], ["H", "4c", 0.143, 0.2806, 0.6769], ["H", "4c", 0.1387, 0.8688, 0.897], ["H", "4c", 0.164, 0.3883, 0.2728], ["H", "4c", 0.1918, 0.3438, 0.4814], ["H", "4c", 0.206, 0.7475, 0.3002], ["H", "4c", 0.2383, 0.8048, 0.0302], ["H", "4c", 0.2421, 0.8836, 0.7613], ["H", "4c", 0.2413, 0.9894, 0.954], ["Pd", "2a", 0, 0.8044, 0], ["C", "4c", 0.0121, 0.2979, 0.8314], ["C", "4c", 0.0124, 0.0466, 0.2827], ["C", "4c", 0.0323, 0.1486, 0.2046], ["C", "4c", 0.0504, 0.0945, 0.6749], ["C", "4c", 0.0749, 0.3448, 0.7889], ["C", "4c", 0.0861, 0.6086, 0.449], ["C", "4c", 0.0941, 0.2437, 0.7103], ["C", "4c", 0.0921, 0.9764, 0.0738], ["C", "4c", 0.0972, 0.0996, 0.1568], ["C", "4c", 0.1091, 0.6405, 0.3522], ["C", "4c", 0.1419, 0.6633, 0.5702], ["C", "4c", 0.1892, 0.7244, 0.3771], ["C", "4c", 0.1992, 0.9098, 0.9793], ["C", "4c", 0.2186, 0.3122, 0.2744], ["C", "4c", 0.222, 0.7484, 0.5954], ["C", "4c", 0.2458, 0.7775, 0.4985], ["Cl", "4c", 0.1152, 0.6008, 0.0654]], "relaxed_in": "r²SCAN+rVV10", "starting_structure": "a measured one from the Crystallography Open Database"}, "values": {"band_gap_eV": 4.42, "gap_type": "direct", "valence_top_at": "zone-boundary point k = (0, 0, 0.5)", "conduction_bottom_at": "zone-boundary point k = (0, 0, 0.5)", "least_direct_gap_eV": 4.42, "band_gap_with_spin_orbit_eV": 4.36}, "ground_state": {"method": "r²SCAN+rVV10", "program": "dft", "energy_above_hull_meV_per_atom": 236, "band_gap_eV": 3.26, "magnetic_order": "none"}, "notes_on_the_results": {"notes": ["The valence bands are as high at the zone-boundary point k = (0.5, 0.5, −0.5), to within 0.01 eV.", "The gap with spin–orbit coupling is HSE06's, less the 0.06 eV that the coupling takes from the gap in r²SCAN on this structure."]}, "run_times": {"this_property": ["HSE06 single point with band energies (71 atoms, 12 k-points, bands at 5 k-points): 68 s on 32 vCPUs (Intel Xeon).", "r²SCAN single point, 2 runs (71 atoms): 17 s (16 k-points) and 32 s (60 k-points) on 16 vCPUs (Intel Xeon).", "r²SCAN single point with band energies, 2 runs (71 atoms, 16 k-points): 53 s (bands at 53 k-points) and 60 s (bands at 51 k-points) on 16 vCPUs (Intel Xeon).", "r²SCAN+SOC single point with band energies (71 atoms, 16 k-points, with a search for the band edges over many further k-points): 3.9 min on 16 vCPUs (Intel Xeon).", "Together these used 2.4 vCPU-hours.", "Of these, the runs added for a study of the band edges with spin–orbit coupling (methods run: r²SCAN, r²SCAN+SOC) used 1.8 vCPU-hours.", "A calculation may also rest on runs that weren't added for it."]}}